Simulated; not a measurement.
{"formula": "Ba5Pt2O9", "space_group": "P321", "property": "point defect", "of": {"defect": "Pt vacancy", "site": ["Pt", "2d", "1/3", "2/3", 0.9001]}, "method": {"name": "r²SCAN supercell at one k-point, searched from several starting structures in PBEsol, corrected for its size, and set against HSE06's band edges", "program": "VASP 6.6.1, with our DFT code for the band edges and the permittivity, and pydefect 0.10.1 for the correction"}, "notes": ["At a charge of −2 or above, the vacancy's holes can bond the anions around it in many ways. So further starting structures brought those anions together, or moved one towards the empty site. The most promising new structures, if any, were also relaxed in r²SCAN, and count where it finds them clearly lower. A still lower one isn't ruled out.", "The remaining notes are on the crystal's structure and ground state.", "In our tests on compounds of Rh, Ir, Pd, Pt or Au with oxygen or a halogen, the gap in r²SCAN was typically 30 to 50% narrower than HSE06's, which may itself be too wide.", "With spin–orbit coupling a gap in r²SCAN is usually too narrow, so it needn't be nearer the real one than the gap without."], "caution": "Some of these results are doubtful; see the notes after them.", "values": {"host_band_gap_eV": 3.67, "stable_charges": null, "transition_levels": [{"charges": "+1/0", "above_valence_band_eV": null, "below_conduction_band_eV": null}, {"charges": "0/-1", "above_valence_band_eV": null, "below_conduction_band_eV": null}, {"charges": "-1/-3", "above_valence_band_eV": null, "below_conduction_band_eV": null}, {"charges": "-3/-4", "above_valence_band_eV": null, "below_conduction_band_eV": null}], "formation_energy_with_fermi_level_at_valence_band_top_eV": {"+1": 3.38, "0": null, "-1": null, "-3": null, "-4": 8.3}, "formation_energy_with_fermi_level_in_mid_gap_eV": 0.95, "growth_for_these_energies": {"favours_the_defect": "most", "chemical_potentials_from_elements_at_0_K_eV": {"Pt": -0.97}, "in_equilibrium_with": ["O₂ gas at 1000 K and 1 bar", "solid Ba₄PtO₆ from the Materials Project"]}, "opposite_growth": {"chemical_potentials_from_elements_at_0_K_eV": {"Pt": -0.17}, "in_equilibrium_with": ["solid Ba₂PtO₃ (structure by analogy)", "solid Ba₄Pt₃O₉ from the Materials Project"], "adds_to_formation_energy_eV": 0.8}, "unpaired_electrons": {"+1": 1, "0": 2, "-1": 1, "-3": 1, "-4": 0}}, "structure": {"cell": {"a": 10.188, "c": 8.926}, "sites": [["Ba", "1a", 0, 0, 0], ["Ba", "2d", "1/3", "2/3", 0.2466], ["Ba", "3e", 0.6339, 0, 0], ["Ba", "3f", 0.6697, 0, 0.5], ["Ba", "6g", 0.0313, 0.3347, 0.7361], ["Pt", "2c", 0, 0, 0.3458], ["Pt", "2d", "1/3", "2/3", 0.5912], ["Pt", "2d", "1/3", "2/3", 0.9001], ["O", "3f", 0.1484, 0, 0.5], ["O", "6g", 0.0069, 0.8329, 0.2215], ["O", "6g", 0.1718, 0.6497, 0.7458], ["O", "6g", 0.1754, 0.4897, 0.0251], ["O", "6g", 0.1764, 0.4938, 0.4664]], "relaxed_in": "r²SCAN", "starting_structure": "a calculated one from the Materials Project"}, "ground_state": {"method": "r²SCAN", "program": "our DFT code", "energy_above_hull_meV_per_atom": 0, "magnetic_order": "none"}, "notes_on_the_results": {"notes": ["Charges from +4 to −4 were calculated, in a supercell of 96 atoms whose images lie 10.2 Å apart. There, at one mean-value k-point, away from Γ, VASP relaxed 56 defect structures with PBEsol, and then, with r²SCAN, the best at each charge that the defect held. A relaxation stops, often at its first step in the second functional, once it is predicted to gain under 4 meV more in the first or 8 meV in the second, and that gain is counted. One that runs out of steps may have up to 50 meV left. The size correction (after Kumagai and Oba) uses a static permittivity of 16.1 to 19.2 by axis. Of three sites it is on the one that is lowest at a charge of −4, by 0.36 and 1.27 eV in PBEsol. Its other charges were started only there, and on another site its levels may differ.", "Aligned by the mean electrostatic potential, HSE06's valence-band top lies 0.85 eV below r²SCAN's, and its conduction-band bottom 0.47 eV above r²SCAN's, whose gap is 2.35 eV with the supercell's settings. These values leave out spin–orbit coupling, which narrows the ground state's gap by 0.12 eV. Unless it is said below, a deep level stays put while those edges move, so its depth changes by that edge's shift.", "At a charge of −4, its 6 nearest O (at first 2.05 to 2.09 Å away) move about 0.35 Å outwards. At a charge of −3, with one unpaired electron and 49% of the atoms' spin on one Pt and one O, its 6 nearest O (at first 2.05 to 2.09 Å away) move about 0.3 Å outwards. At a charge of −1, with one unpaired electron and 73% of the atoms' spin on one Pt and two O, one O atom nearby moves 1.2 Å, and then has 1 O at 1.50 Å. At a charge of 0, with two unpaired electrons and 48% of the atoms' spin on one Pt and one O, one O atom nearby moves 1.1 Å, and then has 1 O at 1.49 Å. At a charge of +1, with one unpaired electron and 60% of the atoms' spin on one Pt and one O, one O atom nearby moves 2.1 Å, into the empty site, and then has 2 O at 1.51 Å.", "The following capture's numbers are only for information, and aren't settled, since the energy of one of its two charges isn't. At a charge of −3 the defect can capture an electron from the conduction-band bottom, which frees 1.94 eV. The atoms then move, by 1.9 amu^½ Å in mass-weighted distance, and give 0.43 eV to phonons, so the emission peaks at 1.51 eV. Of that relaxation, 0.14 eV is the correction for the cell's size, mostly for the ions' polarisation beyond it. The motion and its forces are only those within the cell. By the forces that set off that motion, the phonons' mean energy is 57 meV. That makes the band 0.37 eV wide at half its height in the cold, and 0.41 eV at 300 K. The classical barrier to capture and the Huang–Rhys factor are too sensitive to the small forces that were left on the initial structure to be given. Any error in HSE06's gap passes into these energies. Stiff modes rule the phonons' mean energy, so a Huang–Rhys factor made from it would be a lower bound. The electron is taken from its band's edge, though by this method it first traps itself in this crystal, by 1.12 eV, which would lower the zero-phonon line by as much. In our tests in GaN, this method's emission peaks were 0.15 to 0.9 eV too low.", "This method gives each carrier all of its band edge's move from r²SCAN to HSE06, or none of it, though a carrier may really take a part. Carriers that several atoms near the defect share are given none, which may leave the calculated state too low at a charge of +1, 0, −1, −2 and −3. Carriers in a wide orbital are given all of it, which raises the calculated state by 3.4 eV at a charge of +4, 1.7 eV at +2 and 0.9 eV at −2, and may be too much. So the energy at a charge of +4, +2, 0, −1, −2 or −3 turns on that, and isn't settled. That leaves the list of stable charges and the levels (+1/0), (0/−1), (−1/−3) and (−3/−4) unsettled.", "These numbers aren't settled, and are only for information. The charges that came out stable are +1, 0, −1, −3 and −4. With the Fermi level at the valence-band top, the formation energy came out at 5.07 eV at a charge of +4, 4.50 eV at +2, 4.05 eV at 0, 4.78 eV at −1, 6.08 eV at −2 and 6.57 eV at −3. Counted from the valence-band top, the runs put the level (+1/0) at 0.68 eV, the level (0/−1) at 0.72 eV, the level (−1/−3) at 0.89 eV and the level (−3/−4) at 1.73 eV.", "O₂ is taken as no richer than at 1000 K and 1 bar, and all else is at 0 K. With the Fermi level less than 1.60 eV below the conduction-band bottom its energy is below zero, so it would form until it had pushed the Fermi level back.", "The size correction reaches 2.2 eV, so the energy at a charge of −4 is less sure. Each charge's spin was chosen at a k-point that splits degenerate levels, and in PBEsol unless another came close there, so a higher one may be the true one. Only the nearest neighbours are listed, so longer bonds may be left out. In such a compound of Pt, HSE06's gap may be too wide as well as too narrow, and the levels' depths err with it. The edges' error also passes into the formation energies of charged states, and of those with a shallow or localised carrier.", "The remaining notes are on the crystal's structure and ground state.", "The ground state's band edges weren't searched for again with spin–orbit coupling, so its gap with that may be too wide."], "on_the_method": {"known_error": "This sort of defect wasn't checked systematically, but donors' levels deeper than 0.1 eV were 0.4 eV from measured ones on average, and anion vacancies' 0.6 eV; formation energies were 0.5 eV off for Schottky and Frenkel pairs, nearly all in halides, and a like calculation of neutral oxygen vacancies was 0.8 eV off."}}, "run_times": {"this_property": ["Our DFT code, r²SCAN single point (48 atoms, 18 k-points): 55 s on 4 vCPUs (AMD EPYC).", "Our DFT code, HSE06 single point with band energies (48 atoms, 18 k-points, bands at 1 k-point): 6.2 min on 32 vCPUs (AMD EPYC).", "Our DFT code, r²SCAN single point with band energies (48 atoms, 36 k-points, bands at 4 k-points): 20 s on 16 vCPUs (AMD EPYC).", "Our DFT code, r²SCAN DFPT Γ-point phonons, permittivity and Born charges with their ground state (48 atoms, 3×3×3 k-mesh, further k-points of its own for the field's response): 7.3 min on 16 vCPUs (AMD EPYC).", "pydefect, finite-size charge corrections, 59 runs: 2 to 7 s each on 4 vCPUs, summing to 2.4 min.", "Its runs, timed or not, include those on the perfect crystal, and any on an element, but not those behind its hull of competing phases."]}}